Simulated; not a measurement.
{"formula": "MnNiPtIn", "space_group": "F-43m", "property": "magnetocrystalline anisotropy and orbital moments", "method": {"name": "r²SCAN with spin–orbit coupling, by second variation with a local stand-in for r²SCAN's exchange–correlation kernel in the spins' response", "program": "dft", "known_error": "We haven't tested its orbital moments against measurements."}, "notes": ["Orbital moments are means over a site's atoms, within atomic spheres, in second variation, and positive where parallel to the atom's spin.", "The finest k-mesh has 729 points, with 46 empty bands and a smearing of 0.1 eV.", "The remaining notes are on the crystal's structure and ground state.", "r²SCAN can give a metal moments that are too large, or that the real one lacks, and can choose the wrong order."], "values": {"anisotropy_constant_MJ_per_m3": null, "spin_magnetisation_T": 0.89, "orbital_moments_μB": {"spins along a": {"Mn": 0.017, "Ni": 0.033, "Pt": 0.03}}}, "structure": {"cell": {"a": 6.239}, "sites": [["Mn", "4a", 0, 0, 0], ["Ni", "4c", 0.25, 0.25, 0.25], ["Pt", "4d", 0.75, 0.75, 0.75], ["In", "4b", 0.5, 0.5, 0.5]], "relaxed_in": "r²SCAN", "starting_structure": "a calculated one from the Open Quantum Materials Database"}, "ground_state": {"method": "r²SCAN", "program": "dft", "energy_above_hull_meV_per_atom": 105, "magnetic_order": "ferromagnetic"}, "repeats": [{"of": "magnetocrystalline anisotropy", "report": ["Where the record gives no value, any figure that this repeat has for it isn't a value either.", "The crystal and its order are cubic, so there is no anisotropy of second order to repeat."]}], "notes_on_the_results": {"notes": ["Spin–orbit coupling is added to the collinear state by second variation. In r²SCAN the spin moments within atomic spheres are Mn 4.03, Ni 0.46, Pt 0.18 μB.", "The crystal and its order are cubic, so to second order in the coupling no direction is favoured. The fourth-order constant that is left isn't calculated. In a metal it is usually some hundredths of a MJ/m³, but can be much more where an atom has a large orbital moment."]}, "run_times": {"this_property": ["r²SCAN single point with force-theorem magnetic anisotropy (4 atoms, 9×9×9 k-mesh, spin-polarised): 32 s on 4 vCPUs (Intel Xeon)."]}}